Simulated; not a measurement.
{"property": "hyperfine couplings of a paramagnetic defect, as ESR and ENDOR would see them", "host": "monoclinic HfO₂", "formula": "HfO2", "defect": "In on a site of Hf next to N on a site of O", "symbol": "In_Hf–N_O", "charge": -1, "spin_S": "1/2", "lies_on": "site 2 of O's 2 kinds (3 Hf at a mean 2.08 Å in the crystal)", "method": "Every coupling is calculated by DFT, and not measured, in the plane-wave PAW program VASP 6.6.1 (a patched build), with the tensors as in Szász, Hornos, Marsman and Gali (Phys. Rev. B 88, 075202). Each is under its method's name: the screened hybrid HSE06; DD-PBE0, an unscreened hybrid with a share of 1/ε∞ = 0.22 of exact exchange (with ε∞ from r²SCAN in our DFT code); the meta-GGA r²SCAN; or the GGA PBEsol. With less exact exchange a trapped carrier tends to spread further. The cell has 144 sites, on r²SCAN's lattice from our DFT code, with the Γ point alone, a cutoff of 400 eV and the PAW files Hf_sv, In_d, N and O. The starting structure and the spin came from an earlier search over sites, shapes and spins, in r²SCAN and HSE06 in our DFT code. HSE06 relaxed it at that spin, aiming at forces under 0.05 eV/Å. Each method was then made self-consistent at that one structure and spin, from HSE06's orbitals. The contact term includes VASP's perturbative term for the core's polarisation at N and O, which VASP finds with a GGA's potential in every method. It leaves out the frozen core's polarisation at Hf and In. No quadrupole coupling is given for Hf, as the field gradient there depends too much on the PAW file or on spin–orbit coupling. The calculation is scalar-relativistic, with no spin–orbit coupling, and so has no g shift and no orbital term. It has no vibrations either. Nuclear spins, moments and abundances are from EasySpin's table, after Stone (IAEA INDC(NDS)-0658 and 0650).", "lab_check": "For nuclei other than transition-metal guests' own, the method passed its check against 73 measured couplings of 45 centres: HSE06's median error in a coupling's size was 7%, with 65 within 30%. DD-PBE0's was 7%, r²SCAN's 10% and PBEsol's 19%. HSE06's median error in 16 measured quadrupole couplings' sizes was 8%, and 58 of 71 centres had the point group of their source's model. Signs weren't checked, and many of the measured values were read from abstracts or from others' tables. Another 8 measured centres have no finished calculation.", "known_error": "In tests in HSE06 on a few centres, the largest coupling of the atom with the most spin changed by up to 7% in a cell twice as large (5 centres, in SiC, AlN, Si₃N₄ and HfO₂), by up to 3% with a higher cutoff and finer grids (9 centres), and by under 1% when relaxed further (10). In the first two of those tests, weaker couplings changed by up to 11% and 6%. All of those were at the Γ point. For five more centres in smaller cells of InGaZnO₄, In₂O₃ and ZnO, three of them at a mean-value point, the higher cutoff and finer grids changed none by over 4%. In narrower gaps the spin reaches further, and the errors are larger: for Se⁺ in Si, in PBEsol, 512 sites on a mesh changed the nearest Si's coupling by about 20%, and a weaker one by over a factor of two. Each PAW file was tested on a few small radicals or free ions, against all-electron X2C in PySCF in the same functional, with the coupling's operator by our own code. Each isotope below has VASP's error in a for the worst test with s-like spin, and for the worst with pure p or d spin, whose a comes from polarisation alone, where there was such a test. Those errors are percentages of the all-electron HSE06 value, and a positive one lies on the side away from zero. With p or d spin, much of r²SCAN's and PBEsol's difference from HSE06 in a is this error in the core's treatment, so b and the atoms' spins compare the functionals more fairly. The field gradients weren't tested in that way. Quadrupole couplings of B, Zn, Ga, Ge and In may be somewhat off. Searching 61 defects again, with three times the random moves, found a lower state at 7 of their 183 stable charges (4%).", "definitions": "Couplings are for H = S·A·I, with the state's whole spin S, and include the sign of the isotope's magnetic moment. The isotropic part a is the contact term. The axial part b is half of the dipolar principal value of largest size, so an axial tensor has a + 2b along its axis and a − b across it. At g = 2, 28.0 MHz splits a line by 1 mT. Vzz is the electric field gradient's principal value of largest size, and η is |Vxx − Vyy|/|Vzz|. In the methods other than HSE06, b and Vzz are from the principal values whose axes lie nearest to HSE06's. An atom's spin is the net spin, in electrons, of all the space that is nearer to it than to any other atom, so a vacancy's is shared among its neighbours. The parts by angular momentum are those within its PAW sphere, which misses much of a diffuse orbital and can take in some of a neighbour's. Places are in Å from the defect's middle. They and the axes are in the Cartesian frame of the primitive cell below. A small v is a vacancy.", "notes": ["In the search this charge was never the lowest, at any Fermi level in the gap, so it would be seen only out of equilibrium, as after light or irradiation."], "structure_in_HSE06": {"in_words": "One In lies on a 7-fold site of Hf, with 1 N at 2.11 Å and 6 O at 2.11 to 2.50 Å. One N lies on a 3-fold site of O, with 2 Hf at 2.10 to 2.16 Å, 1 In at 2.11 Å and 2 O at 2.59 to 2.66 Å. Those two atoms are 2.11 Å apart.", "atoms_as_element_x_y_z_spin": ["In -0.58 -0.80 0.38 0.00", "N 0.58 0.80 -0.38 0.88", "Hf 2.34 1.90 -0.10 0.00", "O 1.22 -1.86 0.68 0.01", "Hf -0.17 1.45 -2.29 -0.01", "O -1.29 -2.21 -1.11 0.00", "O -1.72 -2.32 1.56 0.00", "O 0.16 -0.08 2.38 0.01", "O -2.21 0.42 1.35 0.00", "O -1.84 0.41 -1.41 0.00", "O 1.58 2.54 -2.01 0.00", "O 1.02 -0.07 -2.97 0.03", "O 1.13 3.37 0.62 0.03", "O -1.24 3.00 -1.08 0.01", "O 2.99 0.42 1.33 0.00", "O 3.38 0.33 -1.30 0.01"]}, "spin_on_all_atoms_by_element": {"HSE06": {"Hf": 0.0, "In": 0.0, "N": 0.88, "O": 0.12}, "DD-PBE0": {"Hf": 0.0, "In": 0.0, "N": 0.88, "O": 0.13}, "r²SCAN": {"Hf": -0.01, "In": 0.0, "N": 0.86, "O": 0.14}, "PBEsol": {"Hf": 0.0, "In": 0.0, "N": 0.81, "O": 0.19}}, "isotopes": {"¹¹⁵In": {"I": "9/2", "γ/2π_MHz/T": 9.386, "Q_barn": 0.77, "natural_abundance_percent": 95.71, "tests_on_radicals": {"with s-like spin": {"all_electron_a_in_HSE06_MHz": 3007, "VASP's_error_percent": {"HSE06": -3, "r²SCAN": 0, "PBEsol": 1}}, "with pure p spin": {"all_electron_a_in_HSE06_MHz": -489, "VASP's_error_percent": {"HSE06": -3, "r²SCAN": 2, "PBEsol": -2}}, "VASP's_error_in_b_in_HSE06_percent": 0}}, "¹⁴N": {"I": "1", "γ/2π_MHz/T": 3.078, "Q_barn": 0.02044, "natural_abundance_percent": 99.632, "tests_on_radicals": {"with s-like spin": {"all_electron_a_in_HSE06_MHz": 127, "VASP's_error_percent": {"HSE06": 2, "r²SCAN": 13, "PBEsol": 5}}, "with pure p spin": {"all_electron_a_in_HSE06_MHz": 26.2, "VASP's_error_percent": {"HSE06": 6, "r²SCAN": 67, "PBEsol": 22}}, "VASP's_error_in_b_in_HSE06_percent": 3}}, "¹⁷⁷Hf": {"I": "7/2", "γ/2π_MHz/T": 1.728, "Q_barn": 3.37, "natural_abundance_percent": 18.6, "tests_on_radicals": {"with pure d spin": "none", "with s-like spin": {"all_electron_a_in_HSE06_MHz": 511, "VASP's_error_percent": {"HSE06": 10, "r²SCAN": 10, "PBEsol": 12}}, "VASP's_error_in_b_in_HSE06_percent": -7}}, "¹⁷O": {"I": "5/2", "γ/2π_MHz/T": -5.774, "Q_barn": -0.0256, "natural_abundance_percent": 0.038, "tests_on_radicals": {"with s-like spin": {"all_electron_a_in_HSE06_MHz": -275, "VASP's_error_percent": {"HSE06": 3, "r²SCAN": 15, "PBEsol": 6}}, "with pure p spin": {"all_electron_a_in_HSE06_MHz": -58.8, "VASP's_error_percent": {"HSE06": 5, "r²SCAN": 69, "PBEsol": 19}}, "VASP's_error_in_b_in_HSE06_percent": 2}}}, "about_the_shells": "No symmetry was imposed on the runs. The approximate point group has those of the crystal's operations that keep the nearby atoms within 0.07 Å (0.2 Å in a flexible network, if its bonds match), and the main spins and their couplings within 15%, in HSE06 or on a mesh if one was run. Spins and tensors are averaged over it, since the supercell and its k-point often have less symmetry than the defect. Where they split like nuclei by more than that, the group found is too low. A shell is the nuclei of one element that lie about as far from the defect's middle and whose principal values match within about 5% of the largest, by symmetry or by chance. Its values are their mean, and its place, neighbours and axis are those of one of them. Only the defect's own atoms, those with the most spin and the most strongly coupled are given, and none that lies nearly as close to the defect's image in the next cell. The values are for one frozen structure, whose spin can be gathered on fewer atoms than ESR finds. A real centre that hops or tunnels between like distortions shows their average, and one on another of the host's sites may differ.", "approximate_point_group": "C1", "shells": [{"nucleus": "¹¹⁵In", "count": 1, "role": "the defect's own", "place_Å": "-0.58 -0.80 0.38", "from_the_nearest_atom_with_the_most_spin_Å": 2.11, "neighbours": "1 N at 2.11 Å and 5 O at 2.11 to 2.26 Å", "spin_on_each_atom": {"HSE06": -0.001, "DD-PBE0": -0.001, "r²SCAN": -0.002, "PBEsol": -0.001}, "spin_in_its_sphere_in_HSE06": {"s": -0.008, "p": -0.005, "d": 0.004}, "isotropic_a_MHz": {"HSE06": -220, "DD-PBE0": -217, "r²SCAN": -230, "PBEsol": -227}, "axial_b_MHz": {"HSE06": 4.07, "DD-PBE0": 3.99, "r²SCAN": 4.17, "PBEsol": 3.3}, "principal_values_in_HSE06_MHz": [-227, -222, -212], "axis_of_b_in_HSE06": "-0.52 0.56 0.64", "quadrupole_coupling_eQVzz/h_MHz": {"HSE06": -184, "DD-PBE0": -183, "r²SCAN": -177, "PBEsol": -173}, "η_in_HSE06": 0.34}, {"nucleus": "¹⁴N", "count": 1, "role": "the defect's own and the one with the most spin in HSE06", "place_Å": "0.58 0.80 -0.38", "neighbours": "2 Hf at 2.10 to 2.16 Å and 1 In at 2.11 Å", "spin_on_each_atom": {"HSE06": 0.88, "DD-PBE0": 0.875, "r²SCAN": 0.865, "PBEsol": 0.809}, "spin_in_its_sphere_in_HSE06": {"s": 0.018, "p": 0.534}, "isotropic_a_MHz": {"HSE06": 20.2, "DD-PBE0": 19.5, "r²SCAN": 45.6, "PBEsol": 16.5}, "core's_part_of_a_in_HSE06_MHz": -38.2, "axial_b_MHz": {"HSE06": 37.8, "DD-PBE0": 37.7, "r²SCAN": 37.8, "PBEsol": 34.6}, "principal_values_in_HSE06_MHz": [95.7, -17.9, -17.2], "axis_of_b_in_HSE06": "-0.55 0.66 0.51", "quadrupole_coupling_eQVzz/h_MHz": {"HSE06": 6.09, "DD-PBE0": 6.08, "r²SCAN": 6.01, "PBEsol": 5.7}, "η_in_HSE06": 0.34}, {"nucleus": "¹⁷⁷Hf", "count": 1, "place_Å": "2.34 1.90 -0.10", "from_the_nearest_atom_with_the_most_spin_Å": 2.1, "neighbours": "6 O at 2.04 to 2.23 Å and 1 N at 2.10 Å", "spin_on_each_atom": {"HSE06": 0.001, "DD-PBE0": 0.001, "r²SCAN": -0.002, "PBEsol": 0.002}, "spin_in_its_sphere_in_HSE06": {"s": -0.001, "d": -0.003}, "isotropic_a_MHz": {"HSE06": -25.7, "DD-PBE0": -25.3, "r²SCAN": -29.3, "PBEsol": -22.6}, "axial_b_MHz": {"HSE06": 1.06, "DD-PBE0": 1.06, "r²SCAN": 0.97, "PBEsol": 0.9}, "principal_values_in_HSE06_MHz": [-27.6, -25.9, -23.5], "axis_of_b_in_HSE06": "-0.23 0.74 0.63"}, {"nucleus": "¹⁷⁷Hf", "count": 1, "place_Å": "-0.17 1.45 -2.29", "from_the_nearest_atom_with_the_most_spin_Å": 2.16, "neighbours": "6 O at 2.04 to 2.25 Å and 1 N at 2.16 Å", "spin_on_each_atom": {"HSE06": -0.005, "DD-PBE0": -0.005, "r²SCAN": -0.007, "PBEsol": -0.005}, "spin_in_its_sphere_in_HSE06": {"s": -0.001, "p": -0.001, "d": -0.008}, "isotropic_a_MHz": {"HSE06": -23.2, "DD-PBE0": -22.9, "r²SCAN": -25.9, "PBEsol": -21.1}, "axial_b_MHz": {"HSE06": -0.63, "DD-PBE0": -0.62, "r²SCAN": -0.67, "PBEsol": -0.46}, "principal_values_in_HSE06_MHz": [-24.5, -22.9, -22.3], "axis_of_b_in_HSE06": "0.33 -0.29 0.90"}, {"nucleus": "¹⁷O", "count": 1, "place_Å": "1.02 -0.07 -2.97", "from_the_nearest_atom_with_the_most_spin_Å": 2.77, "neighbours": "3 Hf at 2.04 to 2.15 Å", "spin_on_each_atom": {"HSE06": 0.033, "DD-PBE0": 0.034, "r²SCAN": 0.038, "PBEsol": 0.047}, "spin_in_its_sphere_in_HSE06": {"s": 0.002, "p": 0.027}, "isotropic_a_MHz": {"HSE06": -12.9, "DD-PBE0": -12.7, "r²SCAN": -15.2, "PBEsol": -11.5}, "core's_part_of_a_in_HSE06_MHz": 4.47, "axial_b_MHz": {"HSE06": -5.62, "DD-PBE0": -5.74, "r²SCAN": -6.44, "PBEsol": -7.42}, "principal_values_in_HSE06_MHz": [-24.2, -7.46, -7.18], "axis_of_b_in_HSE06": "-0.12 -0.04 0.99", "quadrupole_coupling_eQVzz/h_MHz": {"HSE06": 0.99, "DD-PBE0": 0.95, "r²SCAN": 0.84, "PBEsol": 0.84}, "η_in_HSE06": 0.65}, {"nucleus": "¹⁷O", "count": 1, "place_Å": "1.13 3.37 0.62", "from_the_nearest_atom_with_the_most_spin_Å": 2.81, "neighbours": "3 Hf at 2.04 to 2.14 Å", "spin_on_each_atom": {"HSE06": 0.03, "DD-PBE0": 0.031, "r²SCAN": 0.034, "PBEsol": 0.043}, "spin_in_its_sphere_in_HSE06": {"s": 0.001, "p": 0.024}, "isotropic_a_MHz": {"HSE06": -8.66, "DD-PBE0": -8.45, "r²SCAN": -10.7, "PBEsol": -7.05}, "core's_part_of_a_in_HSE06_MHz": 4.05, "axial_b_MHz": {"HSE06": -5.07, "DD-PBE0": -5.19, "r²SCAN": -5.84, "PBEsol": -6.77}, "principal_values_in_HSE06_MHz": [-18.8, -3.72, -3.46], "axis_of_b_in_HSE06": "0.48 0.87 0.05", "quadrupole_coupling_eQVzz/h_MHz": {"HSE06": -0.68, "DD-PBE0": -0.66, "r²SCAN": -0.58, "PBEsol": -0.64}, "η_in_HSE06": 0.51}, {"nucleus": "¹⁷O", "count": 1, "place_Å": "-1.24 3.00 -1.08", "from_the_nearest_atom_with_the_most_spin_Å": 2.94, "neighbours": "4 Hf at 2.13 to 2.25 Å", "spin_on_each_atom": {"HSE06": 0.015, "DD-PBE0": 0.015, "r²SCAN": 0.016, "PBEsol": 0.018}, "spin_in_its_sphere_in_HSE06": {"s": 0.001, "p": 0.011}, "isotropic_a_MHz": {"HSE06": -5.92, "DD-PBE0": -5.82, "r²SCAN": -6.59, "PBEsol": -4.95}, "core's_part_of_a_in_HSE06_MHz": 1.78, "axial_b_MHz": {"HSE06": -2.51, "DD-PBE0": -2.55, "r²SCAN": -2.82, "PBEsol": -2.86}, "principal_values_in_HSE06_MHz": [-10.9, -3.43, -3.38], "axis_of_b_in_HSE06": "-0.57 0.75 -0.35", "quadrupole_coupling_eQVzz/h_MHz": {"HSE06": -0.66, "DD-PBE0": -0.66, "r²SCAN": -0.68, "PBEsol": -0.69}, "η_in_HSE06": 0.32}, {"nucleus": "¹⁷O", "count": 1, "place_Å": "3.38 0.33 -1.30", "from_the_nearest_atom_with_the_most_spin_Å": 2.99, "neighbours": "4 Hf at 2.14 to 2.26 Å", "spin_on_each_atom": {"HSE06": 0.014, "DD-PBE0": 0.014, "r²SCAN": 0.015, "PBEsol": 0.017}, "spin_in_its_sphere_in_HSE06": {"s": 0.001, "p": 0.01}, "isotropic_a_MHz": {"HSE06": -4.82, "DD-PBE0": -4.74, "r²SCAN": -5.67, "PBEsol": -3.85}, "core's_part_of_a_in_HSE06_MHz": 1.56, "axial_b_MHz": {"HSE06": -2.24, "DD-PBE0": -2.28, "r²SCAN": -2.55, "PBEsol": -2.62}, "principal_values_in_HSE06_MHz": [-9.3, -2.6, -2.57], "axis_of_b_in_HSE06": "0.97 0.07 -0.24", "quadrupole_coupling_eQVzz/h_MHz": {"HSE06": -0.7, "DD-PBE0": -0.7, "r²SCAN": -0.73, "PBEsol": -0.73}, "η_in_HSE06": 0.9}], "agreement_between_methods": {"about": "Each is against HSE06. The overlap is 1 − Σ|s − s′|/Σ(|s| + |s′|) over all atoms, and is 1 where their spins are the same. The counts and the mean are over the shells above that have a principal value of 5 MHz or more in HSE06, and the mean is of the changes' sizes, in the principal value whose axis lies nearest to that of HSE06's largest. DD-PBE0 has nearly HSE06's share of exact exchange in this host, so their agreement is little test.", "DD-PBE0": {"overlap_of_the_atoms'_spins": 1.0, "shells_with_the_same_sign_of_a": "8 of 8", "same_strongest_shell": true, "mean_change_in_the_largest_principal_value_percent": 1}, "r²SCAN": {"overlap_of_the_atoms'_spins": 0.98, "shells_with_the_same_sign_of_a": "8 of 8", "same_strongest_shell": true, "mean_change_in_the_largest_principal_value_percent": 15}, "PBEsol": {"overlap_of_the_atoms'_spins": 0.93, "shells_with_the_same_sign_of_a": "8 of 8", "same_strongest_shell": true, "mean_change_in_the_largest_principal_value_percent": 7}}, "host_crystal": {"space_group": "P2_1/c", "primitive_cell_Å": ["5.1136 0.0000 -0.0068", "0.0000 5.1816 0.0000", "-0.8647 0.0000 5.2237"], "supercell_matrix": [[-1, 2, -1], [1, 2, 1], [2, -1, -1]], "nearest_image_Å": 12.4}, "run_times": ["a rough start in PBEsol or PBEsol+U, an HSE06 relaxation, and the couplings in HSE06 and then in the three other methods, in VASP (144 atoms): 6,261 s on 16 vCPUs (AMD EPYC)."]}